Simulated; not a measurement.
{"formula": "ZnIn2Se2S2", "space_group": "P1", "property": "Seebeck coefficient against doping and temperature", "of": {"carriers": "electrons"}, "method": {"name": "Boltzmann equation at a constant relaxation time, on HSE06's bands with spin–orbit coupling, as our own script fitted them to its levels and r²SCAN's", "program": "The DFT code and BoltzTraP2 26.3.1", "known_error": "In our only tests with gaps over 1 eV in r²SCAN, on three oxides and TiCoSb, whose gaps reach 2.2 eV, it fell short of all 14 measured coefficients, typically by a third."}, "notes": ["BoltzTraP2 interpolated the bands from 536 k-points that symmetry leaves distinct, and misses further points near the edges by about 1 meV.", "Each mass is that of one parabolic band with as many electrons and the same conductivity or Seebeck coefficient.", "The values without an axis are for grains of all orientations side by side. In so low a symmetry the axes are the conductivity's principal ones, which are found anew at each doping and temperature.", "While one sign of carrier conducts, the coefficient depends on how the relaxation time changes with energy, and not on its length. The second set of values has scattering in proportion to the density of states, which in doped crystals missed measurements by more, nearly always falling short, and sometimes had the wrong sign.", "The highest power factor is sought among the dopings of 10¹⁷ to 10²¹ per cm³ that give the coefficient the carriers' own sign, and leave the Fermi level within 0.5 eV of the gap.", "Doping only moves the Fermi level in the static crystal's bands, which is crude at 10²¹ per cm³. Phonon drag and polarons are left out, and whether the crystal can be so doped or so heated isn't calculated.", "The remaining notes are on the crystal's structure and ground state.", "The gap in r²SCAN+rVV10 is typically 20 to 30% too narrow, by our tests."], "caution": "Some of these results are doubtful; see the notes after them.", "values": {"net_doping_per_cm3": [1e+18, 1e+19, 1e+20, 1e+21], "seebeck_coefficient_microvolt_per_K": {"300 K": [-282, -112, -30, null], "600 K": [-372, -186, -59, null], "900 K": [-428, -236, -87, null]}, "seebeck_coefficient_with_scattering_by_density_of_states_microvolt_per_K": {"300 K": [-232, -75, -10, null], "600 K": [-318, -136, -22, null], "900 K": [-369, -179, -37, null]}, "seebeck_coefficient_by_axis_microvolt_per_K": {"best conducting": {"300 K": [-282, -112, -30, null], "600 K": [-372, -186, -59, null], "900 K": [-427, -236, -87, null]}, "second": {"300 K": [-282, -112, -30, null], "600 K": [-372, -186, -60, null], "900 K": [-428, -237, -88, null]}, "third": {"300 K": [-282, -112, -30, null], "600 K": [-372, -186, -59, null], "900 K": [-427, -236, -86, null]}}, "conductivity_over_relaxation_time_1e18_per_ohm_m_s": {"300 K": [0.14, 1.4, 10, null], "600 K": [0.13, 1.3, 10, null], "900 K": [0.12, 1.2, 9.9, null]}, "conductivity_over_relaxation_time_by_axis_1e18_per_ohm_m_s": {"best conducting": {"300 K": [0.16, 1.5, 12, null], "600 K": [0.15, 1.4, 11, null], "900 K": [0.14, 1.3, 11, null]}, "second": {"300 K": [0.15, 1.4, 11, null], "600 K": [0.14, 1.3, 11, null], "900 K": [0.13, 1.2, 10, null]}, "third": {"300 K": [0.12, 1.2, 9.0, null], "600 K": [0.12, 1.1, 8.8, null], "900 K": [0.11, 1.0, 8.5, null]}}, "fermi_level_above_the_conduction_band_bottom_eV": {"300 K": [-0.01, 0.08, 0.35, null], "600 K": [-0.09, 0.05, 0.34, null], "900 K": [-0.19, 0.0, 0.32, null]}, "conductivity_mass_in_electron_masses": {"300 K": [0.2, 0.21, 0.27, null], "600 K": [0.21, 0.22, 0.28, null], "900 K": [0.23, 0.23, 0.29, null]}, "seebeck_mass_in_electron_masses": {"300 K": [0.19, 0.19, 0.21, null], "600 K": [0.19, 0.2, 0.22, null], "900 K": [0.2, 0.2, 0.22, null]}, "highest_power_factor_over_relaxation_time_1e10_W_per_m_K2_s": {"300 K": 1.7, "600 K": 4.7, "900 K": 8.3}, "doping_at_that_power_factor_per_cm3": {"300 K": 7e+18, "600 K": 2e+19, "900 K": 4e+19}, "seebeck_coefficient_at_that_power_factor_microvolt_per_K": {"300 K": -136, "600 K": -135, "900 K": -137}, "gap_of_these_bands_eV": 2.13}, "structure": {"cell": {"a": 5.554, "b": 5.603, "c": 6.878, "alpha": 113.34, "beta": 113.83, "gamma": 89.97}, "sites": [["Zn", "1a", 0, 0, 0], ["In", "1a", 0.5019, 0.4864, 0.0034], ["In", "1a", 0.7421, 0.2404, 0.5018], ["Se", "1a", 0.1322, 0.6447, 0.7328], ["Se", "1a", 0.9236, 0.8591, 0.2698], ["S", "1a", 0.3499, 0.3689, 0.2528], ["S", "1a", 0.6189, 0.0925, 0.7507]], "relaxed_in": "r²SCAN+rVV10", "starting_structure": "a calculated one from the Open Quantum Materials Database"}, "ground_state": {"method": "r²SCAN+rVV10", "program": "dft", "energy_above_hull_meV_per_atom": 18, "magnetic_order": "none"}, "notes_on_the_results": {"notes": ["The bands are r²SCAN's, corrected by a fit to HSE06's own levels at 51 k-points. Near the edges the fit misses a point that is left out of it by about 2 meV, on average.", "The bands have a gap of 2.13 eV, against a gap of 1.66 eV in r²SCAN with spin–orbit coupling.", "Within 0.3 eV of their bottom, the conduction bands have minima at Γ (one valley).", "A null Seebeck coefficient at one doping is where the Fermi level would lie over 0.5 eV beyond the gap, which wasn't calculated."]}, "run_times": {"this_property": ["r²SCAN single point (7 atoms, 4×4×4 k-mesh): 13 s on 4 vCPUs (AMD EPYC).", "r²SCAN single point (7 atoms, 294 k-points): 16 s on 16 vCPUs (AMD EPYC).", "r²SCAN single point with band energies (7 atoms, 4×4×4 k-mesh, bands at 202 k-points): 14 s on 16 vCPUs (AMD EPYC).", "r²SCAN single point with band energies (7 atoms, 4×4×4 k-mesh, bands at 7 k-points): 12 s on 4 vCPUs (AMD EPYC).", "r²SCAN+SOC single point with band energies, 7 runs (7 atoms, 4×4×4 k-mesh): from 19 s (bands at 107 k-points) to 73 s (bands at 129 k-points) on 16 vCPUs, summing to 4.9 min.", "Gaussian-process model of a hybrid's correction to the bands, 3 runs: 3 to 4 s each on 4 vCPUs (AMD EPYC), summing to 10 s.", "HSE06+SOC single point with band energies, 2 runs (7 atoms, 36 k-points, light settings): 1.7 min (bands at 14 k-points) and 3.6 min (bands at 18 k-points) on 16 vCPUs.", "BoltzTraP2, band interpolation and Boltzmann transport (7 atoms, 10 bands, 536 irreducible k-points): 12 s on 4 vCPUs (AMD EPYC).", "BoltzTraP2, band interpolation and search for valleys (7 atoms, 10 bands, 536 irreducible k-points): 8 s on 4 vCPUs (AMD EPYC).", "Together these used 2.9 vCPU-hours."]}}